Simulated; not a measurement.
{"formula": "PbS", "space_group": "P6_3mc", "property": "relaxed structure and formation energy", "method": {"name": "r²SCAN+rVV10", "program": "dft"}, "notes": ["A learned potential took the relaxation's first steps, and DFT finished it. No distortion of lower symmetry was looked for, except any that an order of spins or orbitals brings, so the crystal may be unstable against one.", "The values with spin–orbit coupling rest on a further run, with no atom moved. All the others leave it out. In our tests on four compounds of Pb, formation energies lay 0.12 eV per atom below measured enthalpies on average without the coupling, and 0.03 below with it.", "The hull is built from a list of measured and predicted phases of these elements, in the same method. Most of those were relaxed by a learned potential and then loosely by DFT, which in a few left the potential's cell as it was.", "Without spin–orbit coupling, which lowers free atoms of Tl, Pb, Bi and Po, the cohesive energy is too high.", "The formation energy is relative to fcc Pb and orthorhombic S₈.", "Its two gaps alone don't show whether spin–orbit coupling has inverted the bands.", "Without spin–orbit coupling, the gap in r²SCAN+rVV10 of a compound of Pb, Bi or Po can be far wider than the real one, as it is in PbTe and Bi₂Te₃.", "With spin–orbit coupling a gap in r²SCAN+rVV10 is usually too narrow, unless the bands are inverted, so it needn't be nearer the real one than the gap without."], "caution": "Some of these results are doubtful; see the notes after them.", "values": {"formation_energy_eV_per_atom": -0.606, "energy_above_hull_meV_per_atom": 65, "cohesive_energy_eV_per_atom": 3.7, "band_gap_eV": 0.52, "gap_is_direct": false, "least_direct_gap_eV": 0.98, "density_g_per_cm3": 7.36, "volume_Å3_per_atom": 26.99, "magnetic_order": "none", "formation_energy_with_spin_orbit_eV_per_atom": -0.495, "band_gap_with_spin_orbit_eV": 0.26, "least_direct_gap_with_spin_orbit_eV": 0.48, "dimensions_of_bonding": 3, "is_polar": true, "nearest_neighbours_Å": {"Pb–S": 2.85}, "neighbours": {"Pb": "6 S (3 at 2.85 and 3 at 3.18 Å)", "S": "6 Pb (3 at 2.85 and 3 at 3.18 Å)"}, "shortest_distances_of_other_pairs_Å": {"Pb–Pb": 3.74}, "lowest_mixture_of_other_formulas": [{"formula": "PbS2", "space_group": "I4/mcm", "share_of_atoms": 0.75, "formation_energy_eV_per_atom": -0.421, "structure_is_from": "the Materials Project"}, {"formula": "Pb", "share_of_atoms": 0.25}], "energy_above_that_mixture_meV_per_atom": -291}, "measured": ["Measured on PbS (Fm-3m): band gap 0.4 eV (298 K).", "Measured on PbS (phase not stated): band gap 0.41 eV (bulk value).", "Measured on PbS (Fm-3m): band gap 0.41 eV (powder, diffuse reflectance).", "Measured on PbS (Fm-3m): cohesive energy 2.95 eV per atom (heats of formation).", "Measured on PbS (Fm-3m): cohesive energy 570 kJ/mol, or 2.95 eV per atom (heats of formation).", "Measured on PbS (Fm-3m): cohesive energy 570 kJ/mol (heats of formation).", "Measured on PbS (cubic, Fm-3m): density 7500 kg/m³ (299 K).", "Measured on PbS (rock salt, Fm-3m): density 7.6 g/cm³ (300 K).", "Measured on PbS (cubic, Fm-3m): density 7.6 g/cm³ (298 K).", "Measured on PbS (Fm-3m): formation enthalpy -100.4 kJ/mol (298 K).", "Measured on PbS (Fm-3m): formation enthalpy -100.4 kJ/mol, or -0.5203 eV/atom (298 K).", "Measured on PbS (rocksalt, Fm-3m): smallest direct gap 0.41 eV (300 K, direct).", "Measured on PbS (rocksalt, Fm-3m): smallest direct gap 0.41 eV (300 K).", "Measured on PbS (Fm-3m): volume 25.91 Å³/atom (150 K, diffraction).", "Measured on PbS (Fm-3m): volume 25.98 Å³/atom (200 K, diffraction)."], "structure": {"cell": {"a": 4.085, "c": 7.473}, "sites": [["Pb", "2a", 0, 0, 0], ["S", "2b", "1/3", "2/3", 0.2136]], "relaxed_in": "r²SCAN+rVV10", "before_relaxation": {"source": "a calculated one from the Open Quantum Materials Database", "space_group": "P6_3mc", "cell": {"a": 4.137, "c": 7.531}, "sites": [["Pb", "2a", 0, 0, 0], ["S", "2b", "1/3", "2/3", 0.211]]}}, "notes_on_the_results": {"notes": ["With a gap as narrow as this crystal's, r²SCAN+rVV10 can put the wrong valley lowest, as it does in Ge.", "Through its 6 S, Pb shares faces with 2 Pb, edges with 6 Pb, and corners with 12 Pb (Pb–S–Pb 133°).", "The crystal lies 65 meV per atom above another structure of this formula, a measured one (COD 9013402) in space group Fm-3m. That structure has a formation energy of −0.671 eV per atom and 26.2 Å³ per atom, and is listed with 2 atoms in its primitive cell. On its own mesh of k-points, that structure's gap is 0.9 eV in r²SCAN+rVV10 (a full calculation, which looks between those k-points, may find it up to 1 eV narrower, or closed).", "No moments survive from a start with parallel spins.", "The band gap is indirect, from a point near k = (0.04, 0, 0) to M. The least direct gap lies at a point near k = (0.03, 0, 0). Here k is in the reciprocal axes of the conventional cell."], "on_the_method": {"known_error": "On compounds with a large volume per atom in our tests, it missed measured formation enthalpies by 0.06 eV per atom and volumes by 1.7% on average. Its competing phases and elements may have used any of our builds. Put on one zero, their energies agreed within 0.13 meV per atom in nine of ten, but about one magnetic run in fifty ended in another state."}}, "run_times": {"relaxation_and_ground_state": ["The learned potential PET-MAD, first guess at the structure, which DFT may not use (4 atoms): 13 s on 4 vCPUs (AMD EPYC).", "r²SCAN+rVV10 single point, 2 runs (4 atoms): 3 s (144 k-points) and 7 s (108 k-points, spin-polarised) on 4 vCPUs (AMD EPYC).", "r²SCAN+rVV10 relaxation, 2 runs (4 atoms): 7 s (405 k-points, 4 steps) and 8 s (196 k-points, 7 steps) on 4 vCPUs (AMD EPYC).", "r²SCAN+rVV10 single point with band energies, 3 runs (4 atoms, 320 k-points): from 4 s (bands at 18 k-points) to 10 s (bands at 109 k-points) on 4 vCPUs (AMD EPYC), summing to 18 s.", "r²SCAN+rVV10+SOC single point with band energies (4 atoms, 144 k-points, bands at 11 k-points): 11 s on 4 vCPUs (AMD EPYC).", "r²SCAN+rVV10+SOC single point with band energies (4 atoms, 144 k-points, with a search for the band edges over many further k-points): 7 s on 16 vCPUs (AMD EPYC).", "Together these used 6.3 vCPU-minutes."]}}